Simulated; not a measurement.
{"formula": "NiSnF6", "space_group": "R-3", "property": "infrared spectrum", "method": {"name": "PBEsol+U (U = 6.2 eV on Ni), from the harmonic vibrations at Γ and the Born charges", "program": "dft", "known_error": "In our tests of r²SCAN on 200 measured infrared and Raman lines of 41 crystals, half of the frequencies were within 1.6% and nine in ten within 7%, soft ones worst, but no intensity was compared with a measurement; none of those tests was in PBEsol+U."}, "notes": ["By symmetry, the optical modes are 3Ag + 3Eg, seen in Raman spectra alone; and 4Au + 4Eu, seen in infrared spectra alone.", "The lines are at their harmonic, transverse frequencies. Stability away from Γ wasn't calculated. Only some are described one by one, mostly the strongest. Intensities are areas, averaged over directions and for a mole of the formula as it's written. A relative one has the largest as 100, and is null where symmetry forbids the line. Brackets give the direction of the field that is absorbed. Only the main shares of the kinetic energy are given. A line with no motion named may still stretch bonds.", "The values leave out spin–orbit coupling.", "The remaining notes are on the crystal's structure and ground state.", "In our tests on five chlorides and bromides, the gap in r²SCAN with a U was up to 1.5 eV too narrow. We have tested no fluoride, whose gap may be several eV too narrow.", "r²SCAN+U can choose the wrong magnetic order, or give one to a crystal that really has none."], "values": {"infrared_active_lines": 8, "strongest_line_cm-1": 544, "its_intensity_km_per_mol": 738, "total_intensity_km_per_mol": 1852, "highest_polar_longitudinal_frequency_cm-1": 623, "lines": [{"frequency_cm-1": 119, "symmetry": "Eg", "relative_intensity": null, "raman_active": true, "kinetic_energy": "F 100%"}, {"frequency_cm-1": 153, "symmetry": "Eu (⊥ c)", "relative_intensity": 6, "raman_active": false, "kinetic_energy": "F 96%"}, {"frequency_cm-1": 187, "symmetry": "Au (∥ c)", "relative_intensity": 9, "raman_active": false, "kinetic_energy": "F 65%, Ni 35%"}, {"frequency_cm-1": 192, "symmetry": "Eu (⊥ c)", "relative_intensity": 19, "raman_active": false, "kinetic_energy": "Ni 37%, F 36%, Sn 27%"}, {"frequency_cm-1": 194, "symmetry": "Au (∥ c)", "relative_intensity": 16, "raman_active": false, "kinetic_energy": "F 73%, Sn 27%"}, {"frequency_cm-1": 312, "symmetry": "Au (∥ c)", "relative_intensity": 3, "raman_active": false, "kinetic_energy": "Ni 44%, F 38%, Sn 18%", "motion": "stretches Ni–F"}, {"frequency_cm-1": 316, "symmetry": "Eu (⊥ c)", "relative_intensity": 37, "raman_active": false, "kinetic_energy": "F 43%, Ni 39%, Sn 18%", "motion": "stretches Ni–F"}, {"frequency_cm-1": 539, "symmetry": "Au (∥ c)", "relative_intensity": 61, "raman_active": false, "kinetic_energy": "F 85%", "motion": "stretches Sn–F"}, {"frequency_cm-1": 544, "symmetry": "Eu (⊥ c)", "relative_intensity": 100, "raman_active": false, "kinetic_energy": "F 86%", "motion": "stretches Sn–F"}, {"frequency_cm-1": 600, "symmetry": "Ag", "relative_intensity": null, "raman_active": true, "kinetic_energy": "F 100%", "motion": "stretches Sn–F and Ni–F"}], "all_absorbing_lines_cm-1": [153, 187, 192, 194, 312, 316, 539, 544], "their_relative_intensities": [6, 9, 19, 16, 3, 37, 61, 100]}, "structure": {"cell": {"a": 5.085, "c": 13.86}, "sites": [["Ni", "3a", 0, 0, 0], ["Sn", "3b", 0, 0, 0.5], ["F", "18f", 0.002, 0.3673, 0.2492]], "relaxed_in": "r²SCAN+U (U = 2.4 eV on Ni)", "starting_structure": "a calculated one from the Materials Project"}, "ground_state": {"method": "r²SCAN+U", "program": "dft", "energy_above_hull_meV_per_atom": 0, "magnetic_order": "antiferromagnetic"}, "notes_on_the_results": {"notes": ["Perturbation theory here doesn't take r²SCAN+U with spin, so the crystal was relaxed again in PBEsol+U, with a U of 6.2 eV on Ni. These results are for that crystal, and the structure that is given is the one from which it began. The new cell is 2.7% larger, and its gap on the k-mesh is 4.46 eV.", "The Born charges, as means over directions and each element's atoms, are 2.30 for Ni, 3.84 for Sn and −1.02 for F."]}, "run_times": {"this_property": ["PBEsol+U single point, 2 runs (16 atoms, spin-polarised): 15 s (49 k-points) and 39 s (196 k-points) on 4 vCPUs (Intel Xeon).", "PBEsol+U relaxation (16 atoms, 49 k-points, spin-polarised, 6 steps): 15 s on 16 vCPUs (AMD EPYC).", "PBEsol+U single point with band energies, 2 runs (16 atoms, 196 k-points, spin-polarised): 8 s (bands at 47 k-points) and 11 s (bands at 10 k-points) on 16 vCPUs.", "PBEsol+U DFPT Γ-point phonons, permittivity and Born charges with their ground state (16 atoms, 49 k-points, spin-polarised): 2.6 min on 16 vCPUs (AMD EPYC).", "Together these used 54 vCPU-minutes."]}}